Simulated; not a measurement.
{"formula": "Sc2V2Ge2N", "space_group": "I4/mmm", "property": "orbital make-up of the electronic states", "method": {"name": "r²SCAN, with Löwdin's projections of the states", "program": "our DFT code", "known_error": "In our tests on 61 crystals, our DFT code and VASP agreed within 0.05 eV on a centre and 1 point on a share nine times in ten, but another choice of orbitals often changes a share by 10 to 60% of itself, and typically moves a centre by 0.1 eV, or by 0.3 for an early metal's d and 0.7 for a metal's p."}, "notes": ["Our DFT code projects the states on free atoms' orbitals, made orthogonal by Löwdin's method, and our own script averages over energy, so counts and shares are approximate.", "A shell's centre is the mean energy of the middle 80% of its filled states, over all its element's atoms, and its marks are the means around their 10% and 90% points. Its count includes its share of the bonds, so a formally empty shell has one too.", "What a shell has below the lowest energy that is counted, as in the 2s bands of N, O and F, is left out, so its count can be short.", "Energies are from the Fermi level, and states are counted down to −12 eV, or −17 for Ge 4s. A shell may have gaps between its marks, so its centre is a mean and needn't be a level. Weight in a distant band can pull a mark far out, and the centre too.", "Densities of states are of both spins, and are converged to about 5%, except beside narrow peaks and in dips. Those at the Fermi level are averaged over about 0.1 eV, so beside a steep edge they take in its tail.", "The rest of the states lies in shells that aren't named, such as most elements' outer s, or in no orbital, as between the atoms. Most metals' empty p shells aren't projected on, so their neighbours' counts and shares take in part of that weight.", "The d shell of Sc is wide enough to take in part of the neighbours' states, so its weight in the filled states and at the Fermi level can be too high.", "The remaining notes are on the crystal's structure and ground state.", "r²SCAN can give a metal moments that are too large, or that the real one lacks, and can choose the wrong order."], "caution": "The crystal's structure or ground state is in some doubt; see the notes after the results.", "structure": {"cell": {"a": 3.984, "c": 13.903}, "sites": [["Sc", "4e", 0, 0, 0.1603], ["V", "4c", 0, 0.5, 0], ["Ge", "4e", 0, 0, 0.3648], ["N", "2a", 0, 0, 0]], "relaxed_in": "r²SCAN", "starting_structure": "a calculated one from the Alexandria database"}, "values": {"filled_shells": {"Sc 3d": {"electrons_per_atom": 1.8, "centre_eV": -2.36, "lower_mark_eV": -6.7, "upper_mark_eV": -0.3}, "V 3d": {"electrons_per_atom": 3.7, "centre_eV": -2.25, "lower_mark_eV": -5.8, "upper_mark_eV": -0.4}, "Ge 4s": {"electrons_per_atom": 1.4, "centre_eV": -9.09, "lower_mark_eV": -9.8, "upper_mark_eV": -6.7}, "Ge 4p": {"electrons_per_atom": 3.4, "centre_eV": -2.77, "lower_mark_eV": -4.6, "upper_mark_eV": -1.3}, "N 2p": {"electrons_per_atom": 4.2, "centre_eV": -5.44, "lower_mark_eV": -6.6, "upper_mark_eV": -3.4}}, "states_at_the_fermi_level_per_eV_per_atom": 0.54, "mean_states_per_eV_per_atom_in_ranges_from_the_fermi_level": {"−1.5 to 0 eV": 0.52, "−0.3 to 0 eV": 0.55, "0 to 0.3 eV": 0.5, "0 to 1.5 eV": 0.7}, "shares_at_the_fermi_level_percent": {"V 3d": 45, "Sc 3d": 34, "Ge 4p": 12, "N 2p": 5, "the rest": 4}, "states_at_the_fermi_level_per_eV_per_atom_of_its_element": {"Sc 3d": 0.64, "V 3d": 0.84, "Ge 4s": 0.006, "Ge 4p": 0.23, "N 2p": 0.18}}, "ground_state": {"method": "r²SCAN", "program": "our DFT code", "energy_above_hull_meV_per_atom": 50, "magnetic_order": "antiferromagnetic"}, "notes_on_the_results": {"notes": ["Within 1.5 eV of the Fermi level the density of states, per eV and atom and averaged over about 0.1 eV, is highest (1.19) at the upper end of that range. Within 1.5 eV of the Fermi level it is lowest (0.40) at −0.55 eV.", "The remaining notes are on the crystal's structure and ground state.", "In its magnetic order, a distortion strains the crystal by up to 0.7%, which is averaged out in the structure that is given."]}, "run_times": {"this_property": ["Our DFT code, r²SCAN single point with density of states (14 atoms, 294 k-points, 2,028-point k-mesh for the density of states, spin-polarised): 1.8 min on 16 vCPUs (AMD EPYC)."]}}